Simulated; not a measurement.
{"formula": "Y4ZrAg5", "space_group": "P4/mmm", "property": "electric field gradients and quadrupole couplings", "method": {"name": "r²SCAN", "program": "dft", "known_error": "In our tests on 74 crystals, none a known magnet or with a U, 83 quadrupole couplings lay typically 10% from the measured ones, but small ones can be far off, and in four salts with nearly degenerate d orbitals Fe's Mössbauer splittings were mostly 1.6 to 3 times too large."}, "notes": ["The gradients are for atoms at rest. Vzz is the tensor's principal value of largest size. A coupling is the size of eQVzz/h, for the isotope's tabulated quadrupole moment Q (Stone, IAEA, INDC(NDS)-0833, 2021). A site's number counts its element's sites in the structure's order.", "The gradients are those of the magnetic state, whose order, uneven filling of the orbitals or slight distortion can give a site a gradient or an asymmetry that the structure's symmetry forbids. Where it makes a site's atoms differ, the largest is given. An NQR line leaves out the hyperfine field of that order, which would split it.", "The remaining notes are on the crystal's structure and ground state.", "r²SCAN can give a metal moments that are too large, or that the real one lacks, and can choose the wrong order."], "caution": "Some of these results are doubtful; see the notes after them.", "structure": {"cell": {"a": 3.594, "c": 17.851}, "sites": [["Y", "2g", 0, 0, 0.1921], ["Y", "2g", 0, 0, 0.3973], ["Zr", "1a", 0, 0, 0], ["Ag", "1d", 0.5, 0.5, 0.5], ["Ag", "2h", 0.5, 0.5, 0.0893], ["Ag", "2h", 0.5, 0.5, 0.295]], "relaxed_in": "r²SCAN", "starting_structure": "a calculated one from the Alexandria database"}, "values": {"sites": {"Y1": {"Vzz_1e21_V_per_m2": -1.96, "asymmetry": 0.0}, "Y2": {"Vzz_1e21_V_per_m2": -0.37, "asymmetry": 0.0}, "Zr": {"Vzz_1e21_V_per_m2": 3.15, "asymmetry": 0.0, "Vzz_axis": "along c", "isotope": "91Zr", "quadrupole_coupling_size_MHz": 13.4, "highest_NQR_line_MHz": 4.02}, "Ag1": {"Vzz_1e21_V_per_m2": -0.07, "asymmetry": 0.0}, "Ag2": {"Vzz_1e21_V_per_m2": -0.06, "asymmetry": 0.0}, "Ag3": {"Vzz_1e21_V_per_m2": -0.2, "asymmetry": 0.0}}}, "ground_state": {"method": "r²SCAN", "program": "dft", "energy_above_hull_meV_per_atom": 47, "magnetic_order": "ferromagnetic"}, "notes_on_the_results": {"notes": ["At Y1, Y2, Ag1, Ag2 and Ag3, a coarser mesh of k-points may change the gradient by up to a quarter, or by 0.04 × 10²¹ V/m² where it is small."]}, "run_times": {"this_property": ["r²SCAN single point with electric field gradients, 2 runs (10 atoms, spin-polarised): 57 s (800 k-points) and 84 s (1,734 k-points) on 16 vCPUs (AMD EPYC)."]}}